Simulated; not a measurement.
{"formula": "Rb2CaVF6", "space_group": "Fm-3m", "property": "refractive index and optical absorption", "method": {"name": "r²SCAN+U by independent particles, moved to HSE06's gap, without excitons, local fields, phonons or spin–orbit coupling", "program": "dft", "known_error": "We have no test on magnets, and in our tests on 54 other crystals with direct gaps over 1.2 eV, it missed the refractive index measured below the gap by 3% on average."}, "notes": ["In a magnet one shift for all transitions is crude, and those within an ion's own shell, which colour many such crystals, are missing.", "The onsets share the error of HSE06's gap. In our tests on 44 magnetic insulators of 3d metals, HSE06 missed the measured gap, mostly an edge of absorption, by 0.7 eV on average, and was usually too wide.", "The remaining notes are on the crystal's structure and ground state.", "In our tests on five chlorides and bromides, the gap in r²SCAN with a U was up to 1.5 eV too narrow. We have tested no fluoride, whose gap may be several eV too narrow.", "r²SCAN+U can choose the wrong magnetic order, or give one to a crystal that really has none."], "caution": "Some of these results are doubtful; see the notes after them.", "values": {"refractive_index_at_long_wavelengths": 1.49, "electronic_permittivity": 2.23, "refractive_index_at_589_nm": 1.5, "abbe_number": 78, "onset_of_direct_absorption_at_1_per_μm_eV": 5.5, "onset_above_band_gap_eV": 2.0, "onset_of_direct_absorption_at_10_per_μm_eV": 5.91, "direct_absorption_at_589_nm_per_μm": 0, "efficiency_of_an_ideal_solar_cell_0.5_μm_thick_by_direct_absorption_percent": 0.0}, "structure": {"cell": {"a": 8.62}, "sites": [["Rb", "8c", 0.25, 0.25, 0.25], ["Ca", "4a", 0, 0, 0], ["V", "4b", 0.5, 0.5, 0.5], ["F", "24e", 0.2581, 0, 0]], "relaxed_in": "r²SCAN+U (U = 1 eV on V)", "starting_structure": "a calculated one from the Alexandria database"}, "ground_state": {"method": "r²SCAN+U", "program": "dft", "energy_above_hull_meV_per_atom": 0, "magnetic_order": "antiferromagnetic", "kind_of_order_is_decided_in_this_method": false}, "notes_on_the_results": {"notes": ["Every transition is moved up by 0.84 eV, which makes the least direct gap 3.57 eV, as in HSE06. The band gap in HSE06 is 3.50 eV, and without phonons nothing is absorbed between the two.", "The transition across r²SCAN+U's least direct gap is forbidden or nearly so: its Kane energy 2|p|²/m is under 0.01 eV. No transition at that point up to 3.0 eV higher has a mean Kane energy of 1 eV.", "Direct absorption that is under 1 per μm, but can still matter in a thick piece, begins at the least direct gap of 3.57 eV.", "The polarisations' onsets lie close together: their spread, from where one reaches 1 per μm to where all do, is 0.01 eV.", "Up to 11 eV, the mean ε₂, smoothed by 0.1 eV, has peaks of 0.48 at 6.0 eV and 1.2 at 10.5 eV.", "The order of its spins splits polarisations that the given structure makes alike, so the spread of the onsets is unsure, and the birefringence may owe something to that order.", "The remaining notes are on the crystal's structure and ground state.", "The magnetic order is undecided, since the lowest states are too close to rank with confidence.", "The gap depends on the order: in r²SCAN+U and on the same k-points, another state, with a net moment of 3.0 μB per formula unit, has a gap that is 0.09 eV narrower."]}, "run_times": {"this_property": ["HSE06 single point (20 atoms, 32 k-points, spin-polarised): 20 s on 16 vCPUs (AMD EPYC).", "r²SCAN+U single point with independent-particle optics (20 atoms, 108 k-points, 169 bands, k·p interpolation between the k-points, spin-polarised): 2.6 min on 4 vCPUs (AMD EPYC).", "r²SCAN+U single point with independent-particle optics (20 atoms, 108 k-points, 1 k-point for the optics, 54 empty bands, spin-polarised): 27 s on 16 vCPUs (AMD EPYC).", "Together these used 23 vCPU-minutes."]}}